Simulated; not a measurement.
{"formula": "Sr3CaSe4", "space_group": "P4/mmm", "property": "infrared spectrum", "method": {"name": "r²SCAN+rVV10, from the harmonic vibrations at Γ and the Born charges, with the response to a field in r²SCAN", "program": "dft", "known_error": "In our tests of r²SCAN on 200 measured infrared and Raman lines of 41 crystals, half of the frequencies were within 1.6% and nine in ten within 7%, soft ones worst, but no intensity was compared with a measurement."}, "notes": ["By symmetry, the optical modes are 2A1g + 2Eg, seen in Raman spectra alone; and 5A2u + 5Eu, seen in infrared spectra alone.", "Only a few kinds of bond are examined in naming a mode's motion, so it may also stretch others.", "The lines are at their harmonic, transverse frequencies. Stability away from Γ wasn't calculated. Intensities are areas, averaged over directions and for a mole of the formula as it's written. A relative one has the largest as 100, and is null where symmetry forbids the line. Brackets give the direction of the field that is absorbed. Only the main shares of the kinetic energy are given.", "The remaining notes are on the crystal's structure and ground state.", "The gap in r²SCAN+rVV10 is typically 20 to 30% too narrow, by our tests."], "values": {"infrared_active_lines": 10, "strongest_line_cm-1": 153, "its_intensity_km_per_mol": 619, "total_intensity_km_per_mol": 1773, "highest_polar_longitudinal_frequency_cm-1": 234, "lines": [{"frequency_cm-1": 51, "symmetry": "Eg", "relative_intensity": null, "raman_active": true, "kinetic_energy": "Sr 55%, Se 45%"}, {"frequency_cm-1": 55, "symmetry": "Eu (⊥ c)", "relative_intensity": 0, "raman_active": false, "kinetic_energy": "Se 55%, Sr 36%"}, {"frequency_cm-1": 74, "symmetry": "Eu (⊥ c)", "relative_intensity": 2, "raman_active": false, "kinetic_energy": "Se 61%, Sr 29%"}, {"frequency_cm-1": 109, "symmetry": "A2u (∥ c)", "relative_intensity": 0, "raman_active": false, "kinetic_energy": "Sr 60%, Se 39%"}, {"frequency_cm-1": 114, "symmetry": "A1g", "relative_intensity": null, "raman_active": true, "kinetic_energy": "Se 55%, Sr 45%"}, {"frequency_cm-1": 122, "symmetry": "A2u (∥ c)", "relative_intensity": 7, "raman_active": false, "kinetic_energy": "Se 62%, Sr 30%", "motion": "stretches Sr–Se"}, {"frequency_cm-1": 135, "symmetry": "Eu (⊥ c)", "relative_intensity": 77, "raman_active": false, "kinetic_energy": "Ca 75%, Se 25%", "motion": "stretches Ca–Se"}, {"frequency_cm-1": 141, "symmetry": "A2u (∥ c)", "relative_intensity": 62, "raman_active": false, "kinetic_energy": "Se 62%, Sr 27%", "motion": "stretches Sr–Se"}, {"frequency_cm-1": 153, "symmetry": "Eu (⊥ c)", "relative_intensity": 100, "raman_active": false, "kinetic_energy": "Se 53%, Sr 47%", "motion": "stretches Sr–Se"}, {"frequency_cm-1": 155, "symmetry": "Eg", "relative_intensity": null, "raman_active": true, "kinetic_energy": "Se 55%, Sr 45%", "motion": "stretches Sr–Se"}, {"frequency_cm-1": 156, "symmetry": "Eu (⊥ c)", "relative_intensity": 11, "raman_active": false, "kinetic_energy": "Se 54%, Sr 46%", "motion": "stretches Sr–Se"}, {"frequency_cm-1": 167, "symmetry": "A1g", "relative_intensity": null, "raman_active": true, "kinetic_energy": "Sr 55%, Se 45%"}, {"frequency_cm-1": 170, "symmetry": "A2u (∥ c)", "relative_intensity": 5, "raman_active": false, "kinetic_energy": "Se 53%, Sr 36%", "motion": "stretches Sr–Se"}, {"frequency_cm-1": 200, "symmetry": "A2u (∥ c)", "relative_intensity": 21, "raman_active": false, "kinetic_energy": "Ca 63%, Se 32%", "motion": "stretches Ca–Se"}]}, "structure": {"cell": {"a": 4.364, "c": 12.317}, "sites": [["Sr", "1a", 0, 0, 0], ["Sr", "2h", 0.5, 0.5, 0.2532], ["Ca", "1b", 0, 0, 0.5], ["Se", "1c", 0.5, 0.5, 0], ["Se", "1d", 0.5, 0.5, 0.5], ["Se", "2g", 0, 0, 0.2561]], "relaxed_in": "r²SCAN+rVV10", "starting_structure": "a calculated one from the Open Quantum Materials Database"}, "ground_state": {"method": "r²SCAN+rVV10", "program": "dft", "energy_above_hull_meV_per_atom": 16, "magnetic_order": "none"}, "notes_on_the_results": {"notes": ["The Born charges, as means over directions and each element's atoms, are 2.34 for Sr, 2.37 for Ca and −2.35 for Se."]}, "run_times": {"this_property": ["r²SCAN+rVV10 finite-difference Γ-point phonons with their ground state (8 atoms, 72 k-points): 43 s on 16 vCPUs (Intel Xeon).", "r²SCAN DFPT permittivity and Born charges with their ground state (8 atoms, 72 k-points, further k-points of its own for the field's response): 26 s on 16 vCPUs (Intel Xeon).", "Together these used 18 vCPU-minutes."]}}